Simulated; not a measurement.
{"formula": "BaV2O6", "space_group": "C222", "property": "Raman spectrum", "method": {"name": "harmonic modes at Γ, from force constants, Born charges and Raman tensors by perturbation theory in r²SCAN, with Placzek's formula for a powder's areas at 532 nm and 300 K, off resonance", "program": "The DFT code, with our own scripts for the modes, their symmetries and their areas", "known_error": "In our tests on 40 insulators, half of 110 measured Raman lines were met within 1.4%, and nine in ten within 7%; the line of largest area was the one that is measured strongest in 8 of 10 crystals (whose spectra we took from memory), and no efficiency was set against a measured one."}, "notes": ["Strongest means of largest area. Widths aren't calculated, and a narrow line may stand taller.", "Only a few kinds of bond are examined in naming a mode's motion, so it may also stretch others.", "Wavevectors q are in the reciprocal axes of the conventional cell.", "The remaining notes are on the crystal's structure and ground state.", "In our tests on thirteen oxides of pentavalent V, the gap in r²SCAN was from 13% narrower than the measured one to 30% wider, and more often wider."], "caution": "Some of these results are doubtful; see the notes after them.", "structure": {"cell": {"a": 8.479, "b": 12.667, "c": 7.929}, "sites": [["Ba", "2a", 0, 0, 0], ["Ba", "4h", 0, 0.1638, 0.5], ["V", "4k", 0.25, 0.25, 0.9346], ["V", "8l", 0.176, 0.4265, 0.2599], ["O", "4j", 0, 0.5, 0.2464], ["O", "8l", 0.094, 0.2257, 0.8178], ["O", "8l", 0.1671, 0.001, 0.7005], ["O", "8l", 0.1686, 0.3402, 0.4124], ["O", "8l", 0.2244, 0.3668, 0.0615]], "relaxed_in": "r²SCAN", "starting_structure": "a calculated one from the Materials Project"}, "values": {"lines_allowed_by_symmetry": 78, "strongest_line_cm-1": 1001, "strongest_line_percent_of_area": 26, "strongest_line_efficiency_1e-9_per_cm_per_sr": 280, "total_efficiency_1e-9_per_cm_per_sr": 1100, "lines": [{"frequency_cm-1": 4, "symmetry": "B2", "area_percent_of_strongest": null, "kinetic_energy_and_motion": "Ba 73%, O 21%"}, {"frequency_cm-1": 41, "symmetry": "B3", "area_percent_of_strongest": null, "kinetic_energy_and_motion": "O 68%, V 25%"}, {"frequency_cm-1": 47, "symmetry": "B3", "area_percent_of_strongest": null, "kinetic_energy_and_motion": "O 65%, V 22%"}, {"frequency_cm-1": 60, "symmetry": "B2", "area_percent_of_strongest": "<1", "kinetic_energy_and_motion": "O 66%, V 26%"}, {"frequency_cm-1": 65, "symmetry": "B3", "area_percent_of_strongest": 2, "kinetic_energy_and_motion": "O 45%, Ba 37%, V 18%"}, {"frequency_cm-1": 72, "symmetry": "A", "area_percent_of_strongest": 2, "kinetic_energy_and_motion": "Ba 55%, O 33%"}, {"frequency_cm-1": 73, "symmetry": "B2", "area_percent_of_strongest": 4, "kinetic_energy_and_motion": "O 71%, V 24%"}, {"frequency_cm-1": 83, "symmetry": "B1", "area_percent_of_strongest": "<1", "kinetic_energy_and_motion": "Ba 67%, O 23%"}, {"frequency_cm-1": 83, "symmetry": "B3", "area_percent_of_strongest": 2, "kinetic_energy_and_motion": "Ba 58%, O 24%, V 18%"}, {"frequency_cm-1": 87, "symmetry": "B2", "area_percent_of_strongest": 1, "kinetic_energy_and_motion": "O 63%, V 30%"}, {"frequency_cm-1": 90, "symmetry": "B1", "area_percent_of_strongest": 3, "kinetic_energy_and_motion": "Ba 68%, O 24%"}, {"frequency_cm-1": 91, "symmetry": "A", "area_percent_of_strongest": 2, "kinetic_energy_and_motion": "O 57%, V 40%"}, {"frequency_cm-1": 91, "symmetry": "B2", "area_percent_of_strongest": 2, "kinetic_energy_and_motion": "Ba 49%, O 30%, V 21%"}, {"frequency_cm-1": 97, "symmetry": "B3", "area_percent_of_strongest": 2, "kinetic_energy_and_motion": "Ba 62%, O 26%"}, {"frequency_cm-1": 118, "symmetry": "B2", "area_percent_of_strongest": 9, "kinetic_energy_and_motion": "O 70%, V 24%"}, {"frequency_cm-1": 118, "symmetry": "B3", "area_percent_of_strongest": 6, "kinetic_energy_and_motion": "O 55%, Ba 32%"}, {"frequency_cm-1": 120, "symmetry": "B1", "area_percent_of_strongest": 3, "kinetic_energy_and_motion": "Ba 88%"}, {"frequency_cm-1": 122, "symmetry": "A", "area_percent_of_strongest": 4, "kinetic_energy_and_motion": "O 44%, Ba 37%, V 18%"}, {"frequency_cm-1": 124, "symmetry": "B1", "area_percent_of_strongest": 3, "kinetic_energy_and_motion": "O 68%, V 27%"}, {"frequency_cm-1": 130, "symmetry": "B3", "area_percent_of_strongest": 3, "kinetic_energy_and_motion": "O 65%, V 25%"}, {"frequency_cm-1": 140, "symmetry": "B3", "area_percent_of_strongest": 1, "kinetic_energy_and_motion": "O 52%, Ba 25%, V 23%"}, {"frequency_cm-1": 146, "symmetry": "B1", "area_percent_of_strongest": 2, "kinetic_energy_and_motion": "O 62%, Ba 28%"}, {"frequency_cm-1": 148, "symmetry": "B2", "area_percent_of_strongest": 6, "kinetic_energy_and_motion": "O 57%, V 34%"}, {"frequency_cm-1": 166, "symmetry": "A", "area_percent_of_strongest": 8, "kinetic_energy_and_motion": "O 82%, V 16%"}, {"frequency_cm-1": 170, "symmetry": "B2", "area_percent_of_strongest": 1, "kinetic_energy_and_motion": "O 84%"}, {"frequency_cm-1": 172, "symmetry": "B3", "area_percent_of_strongest": 1, "kinetic_energy_and_motion": "O 73%, V 16%"}, {"frequency_cm-1": 175, "symmetry": "B1", "area_percent_of_strongest": 3, "kinetic_energy_and_motion": "O 96%"}, {"frequency_cm-1": 182, "symmetry": "A", "area_percent_of_strongest": 11, "kinetic_energy_and_motion": "O 90%"}, {"frequency_cm-1": 192, "symmetry": "A", "area_percent_of_strongest": 14, "kinetic_energy_and_motion": "O 71%, V 29%"}, {"frequency_cm-1": 205, "symmetry": "B1", "area_percent_of_strongest": 4, "kinetic_energy_and_motion": "O 72%, V 27%"}, {"frequency_cm-1": 240, "symmetry": "B3", "area_percent_of_strongest": 2, "kinetic_energy_and_motion": "O 84%, V 15%"}, {"frequency_cm-1": 243, "symmetry": "B2", "area_percent_of_strongest": 8, "kinetic_energy_and_motion": "O 86%"}, {"frequency_cm-1": 259, "symmetry": "B1", "area_percent_of_strongest": 2, "kinetic_energy_and_motion": "O 92%"}, {"frequency_cm-1": 259, "symmetry": "A", "area_percent_of_strongest": 5, "kinetic_energy_and_motion": "O 67%, V 33%"}, {"frequency_cm-1": 260, "symmetry": "B1", "area_percent_of_strongest": 3, "kinetic_energy_and_motion": "O 70%, V 30%"}, {"frequency_cm-1": 261, "symmetry": "B3", "area_percent_of_strongest": 3, "kinetic_energy_and_motion": "O 79%, V 21%"}, {"frequency_cm-1": 268, "symmetry": "B2", "area_percent_of_strongest": 6, "kinetic_energy_and_motion": "O 81%, V 19%"}, {"frequency_cm-1": 273, "symmetry": "A", "area_percent_of_strongest": 25, "kinetic_energy_and_motion": "O 93%"}, {"frequency_cm-1": 287, "symmetry": "B3", "area_percent_of_strongest": "<1", "kinetic_energy_and_motion": "O 84%, V 16%"}, {"frequency_cm-1": 295, "symmetry": "B1", "area_percent_of_strongest": "<1", "kinetic_energy_and_motion": "O 91%"}, {"frequency_cm-1": 297, "symmetry": "B2", "area_percent_of_strongest": 1, "kinetic_energy_and_motion": "O 92%"}, {"frequency_cm-1": 307, "symmetry": "A", "area_percent_of_strongest": 2, "kinetic_energy_and_motion": "O 88%"}, {"frequency_cm-1": 316, "symmetry": "B1", "area_percent_of_strongest": 4, "kinetic_energy_and_motion": "O 93%"}, {"frequency_cm-1": 321, "symmetry": "B2", "area_percent_of_strongest": 4, "kinetic_energy_and_motion": "O 70%, V 30%"}, {"frequency_cm-1": 323, "symmetry": "B3", "area_percent_of_strongest": 1, "kinetic_energy_and_motion": "O 73%, V 27%"}, {"frequency_cm-1": 334, "symmetry": "B1", "area_percent_of_strongest": 2, "kinetic_energy_and_motion": "O 91%"}, {"frequency_cm-1": 347, "symmetry": "A", "area_percent_of_strongest": 3, "kinetic_energy_and_motion": "O 93%"}, {"frequency_cm-1": 357, "symmetry": "B2", "area_percent_of_strongest": "<1", "kinetic_energy_and_motion": "O 83%, V 17%"}, {"frequency_cm-1": 359, "symmetry": "A", "area_percent_of_strongest": 6, "kinetic_energy_and_motion": "O 96%"}, {"frequency_cm-1": 361, "symmetry": "B3", "area_percent_of_strongest": "<1", "kinetic_energy_and_motion": "O 79%, V 21%"}, {"frequency_cm-1": 370, "symmetry": "B1", "area_percent_of_strongest": "<1", "kinetic_energy_and_motion": "O 88%"}, {"frequency_cm-1": 378, "symmetry": "A", "area_percent_of_strongest": 8, "kinetic_energy_and_motion": "O 86%"}, {"frequency_cm-1": 397, "symmetry": "B3", "area_percent_of_strongest": "<1", "kinetic_energy_and_motion": "O 84%, V 16%"}, {"frequency_cm-1": 410, "symmetry": "B2", "area_percent_of_strongest": 12, "kinetic_energy_and_motion": "O 85%, V 15%"}, {"frequency_cm-1": 453, "symmetry": "B1", "area_percent_of_strongest": "<1", "kinetic_energy_and_motion": "O 58%, V 42%"}, {"frequency_cm-1": 474, "symmetry": "A", "area_percent_of_strongest": 26, "kinetic_energy_and_motion": "O 63%, V 37%"}, {"frequency_cm-1": 517, "symmetry": "B1", "area_percent_of_strongest": "<1", "kinetic_energy_and_motion": "V 79%, O 20%"}, {"frequency_cm-1": 519, "symmetry": "B2", "area_percent_of_strongest": "<1", "kinetic_energy_and_motion": "V 69%, O 31%"}, {"frequency_cm-1": 528, "symmetry": "B3", "area_percent_of_strongest": "<1", "kinetic_energy_and_motion": "V 65%, O 35%"}, {"frequency_cm-1": 528, "symmetry": "A", "area_percent_of_strongest": "<1", "kinetic_energy_and_motion": "V 76%, O 24%"}, {"frequency_cm-1": 704, "symmetry": "B2", "area_percent_of_strongest": "<1", "kinetic_energy_and_motion": "O 83%, V 17%; stretches V–O"}, {"frequency_cm-1": 706, "symmetry": "B3", "area_percent_of_strongest": "<1", "kinetic_energy_and_motion": "O 83%, V 17%; stretches V–O"}, {"frequency_cm-1": 838, "symmetry": "B2", "area_percent_of_strongest": "<1", "kinetic_energy_and_motion": "O 70%, V 30%; stretches V–O"}, {"frequency_cm-1": 840, "symmetry": "A", "area_percent_of_strongest": 5, "kinetic_energy_and_motion": "O 74%, V 26%; stretches V–O"}, {"frequency_cm-1": 853, "symmetry": "B1", "area_percent_of_strongest": "<1", "kinetic_energy_and_motion": "O 76%, V 24%; stretches V–O"}, {"frequency_cm-1": 856, "symmetry": "B3", "area_percent_of_strongest": "<1", "kinetic_energy_and_motion": "O 69%, V 31%; stretches V–O"}, {"frequency_cm-1": 897, "symmetry": "B3", "area_percent_of_strongest": 7, "kinetic_energy_and_motion": "O 70%, V 30%; stretches V–O"}, {"frequency_cm-1": 911, "symmetry": "B3", "area_percent_of_strongest": 2, "kinetic_energy_and_motion": "O 67%, V 33%; stretches V–O"}, {"frequency_cm-1": 915, "symmetry": "B2", "area_percent_of_strongest": 1, "kinetic_energy_and_motion": "O 70%, V 30%; stretches V–O"}, {"frequency_cm-1": 922, "symmetry": "B1", "area_percent_of_strongest": 3, "kinetic_energy_and_motion": "O 72%, V 28%; stretches V–O"}, {"frequency_cm-1": 935, "symmetry": "A", "area_percent_of_strongest": 25, "kinetic_energy_and_motion": "O 71%, V 29%; stretches V–O"}, {"frequency_cm-1": 950, "symmetry": "B2", "area_percent_of_strongest": 5, "kinetic_energy_and_motion": "O 67%, V 33%; stretches V–O"}, {"frequency_cm-1": 955, "symmetry": "A", "area_percent_of_strongest": 9, "kinetic_energy_and_motion": "O 91%; stretches V–O"}, {"frequency_cm-1": 959, "symmetry": "B1", "area_percent_of_strongest": "<1", "kinetic_energy_and_motion": "O 88%; stretches V–O"}, {"frequency_cm-1": 982, "symmetry": "B2", "area_percent_of_strongest": "<1", "kinetic_energy_and_motion": "O 93%; stretches V–O"}, {"frequency_cm-1": 986, "symmetry": "B1", "area_percent_of_strongest": "<1", "kinetic_energy_and_motion": "O 79%, V 21%; stretches V–O"}, {"frequency_cm-1": 987, "symmetry": "B3", "area_percent_of_strongest": "<1", "kinetic_energy_and_motion": "O 93%; stretches V–O"}, {"frequency_cm-1": 1001, "symmetry": "A", "area_percent_of_strongest": 100, "kinetic_energy_and_motion": "O 77%, V 23%; stretches V–O"}], "optical_modes_by_where_symmetry_allows_them": {"Raman": "18A", "Raman and infrared": "19B1 + 20B2 + 21B3"}, "mean_electronic_permittivity": 3.6}, "ground_state": {"method": "r²SCAN", "program": "dft", "energy_above_hull_meV_per_atom": 0, "magnetic_order": "none"}, "notes_on_the_results": {"notes": ["Its lines under 50 cm⁻¹ aren't counted among the strongest, in the shares or in the efficiencies. They lie close to the laser's own line, and their areas go nearly as the inverse square of an unsure frequency. As calculated, and in percent of the strongest line above 50 cm⁻¹, those areas are 9 at 4, 2 at 41 and 1 at 47 cm⁻¹.", "In the vibration at 1001 cm⁻¹, with the largest move of an atom taken as 0.1 Å, the first-order changes of length include −0.02 to +0.13 Å for V–O (1.63 to 1.80 Å long, and changing most at 1.63) and −0.08 to 0.00 Å for Ba–O (2.74 to 2.98 Å long, and changing most at 2.74).", "The lowest frequency is too near zero to tell whether the crystal would distort, since for such a vibration a real one under 20 cm⁻¹ can't be told from an imaginary one.", "The polar mode at 4 cm⁻¹ is so soft that a small error in the forces would move it far.", "Polar modes are given at their transverse frequencies, with only the Raman area that is scattered within about 15 cm⁻¹ of those. Their longitudinal and oblique waves scatter at other frequencies, up to 1031 cm⁻¹, and are left out of the lines, the total and the shares.", "Its harmonic spectrum, by frozen waves, has a mode of 26i cm⁻¹ at q = (0, 0, 1/2), so the crystal may distort at 0 K, and all of this is for the undistorted structure.", "The remaining notes are on the crystal's structure and ground state.", "Only estimates put some other structures of this formula higher, so one may still be lower. They rest partly on a stored DFT result in the DFT code's r²SCAN+rVV10, shifted by a fit to the scale of the DFT code's r²SCAN, and partly on a structure that a learned potential relaxed, and DFT didn't."]}, "run_times": {"this_property": ["r²SCAN DFPT Γ-point phonons, permittivity and Born charges with their ground state (27 atoms, 3×3×3 k-mesh, further k-points of its own for the field's response): 7.0 min on 4 vCPUs (Intel Xeon 6975P-C).", "r²SCAN DFPT Raman tensors and χ⁽²⁾ with their ground state (27 atoms, 2×2×2 k-mesh, 3×3×3 k-mesh for the density and further k-points of its own for the field's response): 1.8 min on 16 vCPUs (AMD EPYC).", "Together these used 56 vCPU-minutes."]}}